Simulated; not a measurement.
{"formula": "In(O2)F4", "space_group": "C2/m", "property": "orbital make-up of the electronic states", "method": {"name": "r²SCAN+rVV10, with Löwdin's projections of the states", "program": "our DFT code", "known_error": "In our tests on 61 crystals, our DFT code and VASP agreed within 0.05 eV on a centre and 1 point on a share nine times in ten, but another choice of orbitals often changes a share by 10 to 60% of itself, and typically moves a centre by 0.1 eV, or by 0.3 for an early metal's d and 0.7 for a metal's p."}, "notes": ["Our DFT code projects the states on free atoms' orbitals, made orthogonal by Löwdin's method, and our own script averages over energy, so counts and shares are approximate.", "A shell's centre is the mean energy of the middle 80% of its filled states, over all its element's atoms, and its marks are the means around their 10% and 90% points. Its count includes its share of the bonds, so a formally empty shell has one too.", "What a shell has below the lowest energy that is counted, as in the 2s bands of N, O and F, is left out, so its count can be short.", "Energies are from the valence-band top, and states are counted down to −12 eV, or −17 for In 5s. A shell may have gaps between its marks, so its centre is a mean and needn't be a level. Weight in a distant band can pull a mark far out, and the centre too.", "The shares of the highest filled and the lowest empty state are means over any states that are degenerate with them. Those within 0.3 eV can differ, since a flatter band nearby can outweigh that state.", "The rest of the states lies in shells that aren't named, such as most elements' outer s, or in no orbital, as between the atoms.", "These states are calculated without spin–orbit coupling, which would split In 5p.", "The remaining notes are on the crystal's structure and ground state.", "r²SCAN+rVV10 can choose the wrong magnetic order, or give one to a crystal that really has none."], "caution": "The crystal's structure or ground state is in some doubt; see the notes after the results.", "structure": {"cell": {"a": 5.19, "b": 5.147, "c": 6.325, "beta": 96.58}, "sites": [["In", "2a", 0, 0, 0], ["O", "4h", 0, 0.3892, 0.5], ["F", "8j", 0.2184, 0.252, 0.8072]], "relaxed_in": "r²SCAN+rVV10", "starting_structure": "a calculated one from the Alexandria database"}, "values": {"filled_shells": {"In 5s": {"electrons_per_atom": 0.4, "centre_eV": -4.5, "lower_mark_eV": -5.3, "upper_mark_eV": -3.8}, "In 5p": {"electrons_per_atom": 0.5, "centre_eV": -2.99, "lower_mark_eV": -4.0, "upper_mark_eV": -2.0}, "O 2p": {"electrons_per_atom": 3.4, "centre_eV": -6.74, "lower_mark_eV": -8.8, "upper_mark_eV": -0.7}, "F 2p": {"electrons_per_atom": 5.6, "centre_eV": -1.77, "lower_mark_eV": -3.7, "upper_mark_eV": -0.6}}, "shares_within_0.3_eV_of_the_valence_band_top_percent": {"F 2p": 57, "O 2p": 42}, "shares_within_0.3_eV_of_the_conduction_band_bottom_percent": {"O 2p": 75, "F 2p": 24, "the rest": 1}, "shares_of_the_highest_filled_state_percent": {"F 2p": 100}, "shares_of_the_lowest_empty_state_percent": {"O 2p": 76, "F 2p": 22, "In 5p": 1, "the rest": 1}}, "ground_state": {"method": "r²SCAN+rVV10", "program": "our DFT code", "energy_above_hull_meV_per_atom": 38, "magnetic_order": "antiferromagnetic"}, "notes_on_the_results": {"notes": ["The remaining notes are on the crystal's structure and ground state.", "The crystal's relaxation began in space group P-1 with 7 atoms in the primitive cell, and ended within 0.03 Å of the higher symmetry of space group C2/m.", "Where a spin is spread over several atoms, as here, the gap in r²SCAN+rVV10 was typically about half of HSE06's in our tests."]}, "run_times": {"this_property": ["Our DFT code, r²SCAN+rVV10 single point with density of states (14 atoms, 100 k-points, 1,089-point k-mesh for the density of states, spin-polarised): 45 s on 16 vCPUs (AMD EPYC)."]}}